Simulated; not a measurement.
{"fragment": "H2", "formula": "H2", "covered_by": "C2H5*, 6 in the cell, or 5.9 a nm²", "face": "Ru(0001)", "about": "Part of a network of reactions for the thermal atomic layer deposition of Ru on itself. The slab was cut from the crystal at rev-vdW-DF2's lattice (a = 2.711, c = 4.276 Å), and is 6.4 Å thick, with its lowest 50% of atoms held. In rev-vdW-DF2's tests of this slab with Cl, CO and an adatom, a finer k-mesh than the energies' moved an energy of adsorption by up to 0.01 eV (0.5%), a wider cell (where the site was the same) by 0.01 eV (0.6%), and more held layers by 0.07 eV (3.3%), where the percentages are of those energies' mean size.", "method": "Plane-wave PAW DFT in our DFT code. rev-vdW-DF2 made the structures and vibrations, from starts that learned potentials proposed, and r²SCAN+rVV10, optB88-vdW and RPBE are single points on those structures. optB88-vdW is close kin to rev-vdW-DF2, so their agreement shows little. RPBE has no dispersion, so it binds large fragments too weakly, to the slab and to each other. A star marks what is adsorbed. Energies are electronic, with no zero-point energy unless they say so. PET-MAD ran with D3 dispersion. The slab is Ru64, with its lowest 32 atoms held, in a cell of 1.02 nm² by 25 Å, with a dipole correction. Its k-mesh is 2×2 shifted for structures and 3×3 shifted for energies, which are extrapolated from a Gaussian smearing of 0.2 eV. Each energy had a search for lower electronic states. rev-vdW-DF2's also tested for a magnet, and the other methods have spin only where it found one. In a bond or a structure the slab's atoms are marked (s) and the layer's (l), and z is from the slab's highest atom under the layer alone. Atoms count as bonded within 1.22 times the sum of their covalent radii plus 0.1 Å, and hollows of different stacking aren't told apart. Wavenumbers are with the slab held still, so by the reduced mass the stretch of a bond to one of its atoms is too low, by up to about half where that atom is much the lighter. The layer is held still too, so the stretch of a heavy atom's bond to one of its light atoms can be several times too low. The layer's copies are spectators, and whatever the equation names is added to them. Every structure has that same count, which stay whole on the slab but are arranged anew, and its energy is taken against the layer alone, as its own search arranged it, which needn't be the lowest way. What is added can squeeze the spectators into the rest of a small cell, which can cost more than on a wide face at this coverage. Only a metal atom that is added, bare or in a complex, may bond to spectators, and not if one of its ligands is their like. Any other bond to one counts as another species, and so as another step. Whether such a layer would form, or last at a process's temperature, isn't tested here.", "the_layer_alone_in_rev-vdW-DF2": {"copies_by_their_bonds": {"C to 3 Ru; H to 1 Ru": 2, "C to 1 Ru": 2, "C to 3 Ru; H to 1 Ru (×2)": 1, "C to 2 Ru; H to 1 Ru": 1}}, "known_errors": ["Against 9 binding energies of H, O and small molecules on Ru, Rh and Ir, derived from measurements, the mean absolute error was 0.33 eV (29% of the mean size) in rev-vdW-DF2, 0.49 (43%) in r²SCAN+rVV10, 0.33 (29%) in optB88-vdW and 0.29 (25%) in RPBE. In rev-vdW-DF2, all of them were too strong. RPBE's error is mostly that of NH₃ and two alkanes, which it binds too weakly or not at all. In rev-vdW-DF2, 7 differences between them of over 0.2 eV (0.61 on average) were 25% off, and 100% had the right sign. So rev-vdW-DF2 missed our pass mark (0.2 eV and 25%, with differences under 50% off and 85% right in sign). Trends between faces are barely tested. No measured case had a halogen, a precursor or a large ligand, or was on Mo or a compound.", "That check is of clean faces. Among spectators only two values were checked, water's binding among O on Ru and CO's barrier to burning among O on Rh (with 0.44 of a layer, against the measured 0.5), and the mean absolute error was 0.18 eV (20% of the mean size) in rev-vdW-DF2, 0.33 (37%) in r²SCAN+rVV10, 0.18 (21%) in optB88-vdW and 0.27 (30%) in RPBE. These are too few for a pass.", "A lower arrangement may exist. A fragment that is no step's reactant has seldom had such a start.", "Of 161 random states and tops on covered faces, a search twice as long from another seed found one lower by over 0.1 eV for 29 (18%), by 1.12 eV at most, and only a higher one for 25. It found one for 1 of the 2 that had none.", "In 14 random cases with no spin in the narrower cells, VASP's r²SCAN+rVV10 gave the saddles' heights over their two ends within 0.008 eV of this program's on average (1.0% of their mean size), and 0.04 eV at worst."], "search": "The learned potential PET-MAD relaxed 56 starts, and then 32 changes to the lowest. The starts brought the free molecule down onto the layer or into a hole in it, or took its poses from the clean face, so a lower form may lie behind a barrier. Another learned potential relaxed the lowest again. DFT relaxed 5 of the proposed structures.", "reaction": "H2(g) → H2*", "its_energy_eV": {"covered": {"rev-vdW-DF2": -0.07, "r²SCAN+rVV10": -0.06, "optB88-vdW": -0.1, "RPBE": 0.04, "range": "0.14 eV, of values near zero (0.04 eV without RPBE)", "signs": "differ, but only by RPBE's"}, "clean": {"rev-vdW-DF2": -0.52, "r²SCAN+rVV10": -0.69, "optB88-vdW": -0.44, "RPBE": -0.28}}, "rise_from_the_clean_face_eV": {"rev-vdW-DF2": 0.45, "r²SCAN+rVV10": 0.63, "optB88-vdW": 0.34, "RPBE": 0.32, "range": "0.31 eV, 71% of their mean size (0.29 eV without RPBE)", "signs": "agree"}, "in_rev-vdW-DF2": {"bonded": "it lies clear of the slab", "bonded_on_the_clean_face": "H to 1 Ru (×2)", "bonds_to_the_slab_Å": "none, and the nearest contact is 4.53 Å", "own_bonds_Å": {"H1–H2": 0.75}, "bader_charge_e": -0.0, "bader_charges_e": {"H1": -0.0, "H2": 0.0}, "work_function_eV": {"the_layer_alone": 3.65, "with_it": 3.65}, "wavenumbers_cm-1": "82i 78 114 132 219 4277", "to_the_nearest_spectators_Å": ["H2–H(l) 2.47", "H1–H(l) 2.66", "H1–H(l) 2.73"], "structure_Å": "H1 0.00 0.00 4.72; H2 0.59 -0.17 4.28; H(l) 2.01 -1.53 2.79; H(l) 0.47 2.49 3.93; H(l) -0.94 -2.42 3.88"}, "notes": ["H2* is bound differently on the clean face (H to 1 Ru (×2)), so the two faces' values are of unlike states."], "doubts": ["Some of these results are doubtful; see the notes after them."], "notes_on_the_results": {"doubts": ["H2* has an imaginary mode, of 82i cm⁻¹, so a lower structure may lie near.", "In rev-vdW-DF2 3 of 5 starts of H2* didn't stay as they were. The lowest of those became 2 H*, 0.56 eV below the given state, which may be short-lived.", "On PET-MAD 9 of 40 starts of H2* on the clean face broke up, so it may split as it lands. Its state is only the lowest that stayed whole."]}, "run_times": ["a search for a fragment's layers with the learned potential PET-MAD (141 atoms): 2,943 s on 16 vCPUs (AMD EPYC).", "anneals by molecular dynamics, and relaxations with a learned potential, and not DFT (106 atoms): 96 s on one shared H100.", "relaxations with a learned potential, and not DFT, 2 runs (106 to 108 atoms): 2 to 3 s each on one shared H100.", "rev-vdW-DF2 relaxation of a slab in our DFT code, 10 runs (106 to 108 atoms): 75 to 797 s each on 16 vCPUs (AMD EPYC, Intel Xeon).", "rev-vdW-DF2 single point on a slab in our DFT code, with a search for lower electronic states, 4 runs (106 to 108 atoms): 28 to 861 s each on 16 vCPUs (AMD EPYC, Intel Xeon).", "a search for a fragment's poses with the learned potential PET-MAD (66 atoms): 158 s on 16 vCPUs (AMD EPYC).", "a search for a fragment's poses among spectators with the learned potential PET-MAD (108 atoms): 754 s on 16 vCPUs (Intel Xeon).", "r²SCAN+rVV10 single point on a slab in our DFT code, with a search for lower electronic states, 3 runs (106 to 108 atoms): 122 to 183 s each on 16 vCPUs (AMD EPYC).", "optB88-vdW single point on a slab in our DFT code, with a search for lower electronic states, 3 runs (106 to 108 atoms): 52 to 156 s each on 16 vCPUs (AMD EPYC, Intel Xeon).", "RPBE single point on a slab in our DFT code, with a search for lower electronic states, 3 runs (106 to 108 atoms): 40 to 119 s each on 16 vCPUs (AMD EPYC, Intel Xeon).", "rev-vdW-DF2 force constants of an adsorbate by finite differences in our DFT code (108 atoms): 301 s on 16 vCPUs (AMD EPYC).", "rev-vdW-DF2 relaxation with a molecule's height held in our DFT code, with the learned potential PET-MAD choosing the steps, 2 runs (108 atoms): 383 to 657 s each on 16 vCPUs (Intel Xeon)."]}